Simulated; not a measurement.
{"formula": "Ca2Pd6Sn", "space_group": "C2/m", "property": "Mössbauer parameters", "of": {"nucleus": "119Sn"}, "method": {"name": "r²SCAN", "program": "dft", "known_error": "In our tests its isomer shifts missed 27 measured ones by 0.12 mm/s on average, and its splittings were typically a quarter off, and too large for tin(II)."}, "notes": ["The parameters are for atoms at rest. Velocities are for the γ ray of 23.87 keV. The splitting has the sign of eQVzz, for the excited level's tabulated quadrupole moment Q of −132 mb (Stone, IAEA, INDC(NDS)-0833, 2021).", "The isomer shift is against CaSnO₃ or SnO₂, from the density at the nucleus by a straight line that is fitted to the measured shifts of 27 sites. How well it ranks similar crystals hasn't been tested.", "Spin–orbit coupling is left out, which can move the gradients at and beside Sn. In our tests it moved some heavy elements' by next to nothing, and Bi's in Bi₂Se₃ by over half."], "values": {"sites": {"Sn": {"isomer_shift_mm_per_s": 1.65, "quadrupole_splitting_mm_per_s": 1.27, "Vzz_1e21_V_per_m2": -15.3, "asymmetry": 0.13, "Vzz_axis": "along c"}}}, "structure": {"cell": {"a": 9.824, "b": 5.687, "c": 6.342, "beta": 104.24}, "sites": [["Ca", "4i", 0.358, 0, 0.1623], ["Pd", "4i", 0.1182, 0, 0.6782], ["Pd", "8j", 0.1382, 0.2613, 0.322], ["Sn", "2a", 0, 0, 0]], "relaxed_in": "r²SCAN", "starting_structure": "a calculated one from the Alexandria database"}, "ground_state": {"method": "r²SCAN", "program": "dft", "energy_above_hull_meV_per_atom": 38, "magnetic_order": "none"}, "notes_on_the_results": {"notes": ["By Löwdin's projections, Sn's valence shell holds 1.33 s and 2.74 p electrons, of which the p orbital along the axis of Vzz holds 0.98 electrons, and the two across it 0.88 each on average. These counts move charge from anions to cations, so they compare only between sites with like neighbours, and to about 0.03 electron. In our tests an imbalance of under 0.2 electron followed the gradient poorly. In a few test crystals an s electron was worth about +3.6 mm/s of shift, and a p electron −0.4."]}, "run_times": {"this_property": ["r²SCAN single point with electric field gradients, 2 runs (9 atoms): 19 s (1,089 k-points) and 45 s (2,475 k-points) on 16 vCPUs (AMD EPYC).", "r²SCAN single point (9 atoms, 540 k-points): 17 s on 16 vCPUs (AMD EPYC).", "Together these used 22 vCPU-minutes."]}}